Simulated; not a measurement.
{"formula": "Tl2NdTbS4", "space_group": "P2/m", "property": "refractive index and optical absorption", "method": {"name": "r²SCAN+rVV10 by independent particles, moved to HSE06's gap, without excitons, local fields, phonons or spin–orbit coupling", "program": "our DFT code", "known_error": "We have no test with 4f electrons held in the core, and in our tests on 54 other crystals with direct gaps over 1.2 eV, it missed the refractive index measured below the gap by 3% on average."}, "notes": ["If p, d or f levels of Tl form a band edge, spin–orbit coupling mixes them, which can brighten a weak or forbidden transition, though not one that parity forbids, and can shrink the spread between polarisations. The 4f electrons of Nd and Tb are held in the core, so every transition from or to them is missing, and the real crystal can absorb light below these onsets.", "The onsets share the error of HSE06's gap. In our tests on six semiconductors with 4f electrons in the core, HSE06's gap was narrower than the measured one, mostly an edge of absorption, by 0.35 eV on average and by up to 0.6.", "Coordinates of k are in the reciprocal axes of the conventional cell.", "The remaining notes are on the crystal's structure and ground state.", "Nd and Tb are calculated as trivalent, with their 4f electrons held in the core, so those moments and levels are left out. Their PAW files are pslibrary's, regenerated with an added f projector that was set by agreement with VASP.", "The gap in r²SCAN+rVV10 is typically 20 to 30% too narrow, by our tests.", "The ground state's values with spin–orbit coupling are our DFT code's without it, plus the changes that VASP finds in r²SCAN, since our DFT code can't add it with our PAW files that hold 4f electrons in the core."], "values": {"refractive_index_at_long_wavelengths": 2.58, "electronic_permittivity": 6.68, "refractive_index_at_589_nm": 2.77, "refractive_index_at_589_nm_by_polarisation": {"along b": 2.75, "along a": 2.75, "perpendicular to the ab plane": 2.81}, "birefringence_at_long_wavelengths": 0.05, "birefringence_at_589_nm": 0.065, "abbe_number": null, "onset_of_direct_absorption_at_1_per_μm_eV": 3.04, "onset_above_band_gap_eV": 0.94, "onset_of_direct_absorption_at_10_per_μm_eV": 3.77, "direct_absorption_at_589_nm_per_μm": 0, "efficiency_of_an_ideal_solar_cell_0.5_μm_thick_by_direct_absorption_percent": 3.4}, "structure": {"cell": {"a": 7.062, "b": 4.075, "c": 7.805, "beta": 107.53}, "sites": [["Tl", "1a", 0, 0, 0], ["Tl", "1e", 0.5, 0.5, 0], ["Nd", "1f", 0, 0.5, 0.5], ["Tb", "1g", 0.5, 0, 0.5], ["S", "2m", 0.2426, 0, 0.7057], ["S", "2n", 0.2729, 0.5, 0.2975]], "relaxed_in": "r²SCAN+rVV10", "starting_structure": "a calculated one from the Alexandria database"}, "ground_state": {"method": "r²SCAN+rVV10", "program": "our DFT code", "energy_above_hull_meV_per_atom": 4, "magnetic_order_without_4f_moments": "none"}, "notes_on_the_results": {"notes": ["Every transition is moved up by 0.43 eV, which makes the least direct gap 2.24 eV, as in HSE06. The band gap in HSE06 is 2.11 eV, and without phonons nothing is absorbed between the two.", "The transition across r²SCAN+rVV10's least direct gap, at the zone-boundary point k = (0, 0, 0.5), is weak: its Kane energy 2|p|²/m is 0.03 eV, as a mean over polarisations. The first transition at that point whose mean Kane energy is 1 eV or more lies 1.70 eV higher.", "Direct absorption that is under 1 per μm, but can still matter in a thick piece, begins at the least direct gap of 2.24 eV.", "Some polarisation reaches 1 per μm at 2.98 eV, and at 3.20 eV all of them do, a spread of 0.22 eV. The first polarisation lies nearly perpendicular to the ab plane and the last at 3° from a, 80° apart.", "Up to 9 eV, the mean ε₂, smoothed by 0.1 eV, has peaks of 14 at 5.1 eV and 3.3 at 8.2 eV.", "The mean index rises by 0.1611 from 656 to 486 nm, for an Abbe number of 11.0, which doesn't count, since the crystal absorbs at or near those wavelengths.", "Sunlight (AM1.5G) offers 12.3 mA/cm² above the band gap of 2.11 eV, of which a film 500 nm thick on a mirror, with no reflection at its front, absorbs 2.1 by direct transitions. With only the radiative loss of a perfect absorber with that gap, a film's efficiency would be 3.4%."]}, "run_times": {"this_property": ["Our DFT code, HSE06 single point with band energies (8 atoms, 50 k-points, bands at 5 k-points): 1.9 min on 16 vCPUs (Intel Xeon).", "Our DFT code, r²SCAN+rVV10 single point with independent-particle optics (8 atoms, 80 k-points, 85 bands, k·p interpolation between the k-points): 39 s on 4 vCPUs (Intel Xeon).", "Our DFT code, r²SCAN+rVV10 single point with independent-particle optics (8 atoms, 80 k-points, 1 k-point for the optics, 25 empty bands): 17 s on 4 vCPUs (Intel Xeon).", "Together these used 34 vCPU-minutes."]}}